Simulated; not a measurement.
{"formula": "MgIn2Te4", "space_group": "I-4", "property": "second-order optical susceptibility", "method": {"name": "r²SCAN perturbation theory to third order, for the electrons at low frequency with the ions held, on the structure from r²SCAN+rVV10", "program": "The DFT code, with our own scripts for the figures over directions", "known_error": "In our tests on 17 crystals with gaps over 1.5 eV in r²SCAN, a main entry was typically 15% from the one measured with infrared light and at worst 3 times it, in NaNO₂, and small entries were far rougher."}, "notes": ["The response has local fields but no excitons, and keeps r²SCAN's own gap, which is about 1.7 eV on its k-mesh, though a mesh can miss the band edges.", "d is half of χ⁽²⁾, in Voigt's notation with x, y and z along a, b and c. Symmetry, and Kleinman's at low frequency, gives the entries that aren't listed, and all change sign in the inverted crystal.", "A powder's d is Kurtz and Perry's root mean square over orientations, which ignores phase matching. The largest d is a size, without its sign.", "The values leave out spin–orbit coupling.", "The remaining notes are on the crystal's structure and ground state.", "The gap in r²SCAN+rVV10 is typically 20 to 30% too narrow, by our tests.", "With spin–orbit coupling a gap in r²SCAN+rVV10 is usually too narrow, so it needn't be nearer the real one than the gap without."], "values": {"powder_d_pm_per_V": 59.6, "largest_d_with_pump_and_harmonic_polarised_alike_pm_per_V": 81.5, "light_polarised_for_that_d": "at θ = 55° from z and φ = −40° from x", "d_pm_per_V": {"d14": 69.6, "d31": -11.7}, "refractive_indices_for_light_polarised": {"across c": 2.734, "along c": 2.765}, "miller_ratio_pm_per_V": 0.214}, "structure": {"cell": {"a": 6.28, "c": 12.486}, "sites": [["Mg", "2a", 0, 0, 0], ["In", "2b", 0, 0, 0.5], ["In", "2c", 0, 0.5, 0.25], ["Te", "8g", 0.2273, 0.273, 0.6359]], "relaxed_in": "r²SCAN+rVV10", "starting_structure": "a calculated one from the Materials Project"}, "ground_state": {"method": "r²SCAN+rVV10", "program": "dft", "energy_above_hull_meV_per_atom": 0, "magnetic_order": "none"}, "notes_on_the_results": {"notes": ["Miller's ratio is the powder's d over the cube of the mean linear susceptibility. The run bounds its own numerical error at 0.02 pm/V in an entry of d."]}, "run_times": {"this_property": ["r²SCAN DFPT Raman tensors and χ⁽²⁾ with their ground state (7 atoms, 4×4×4 k-mesh, 6×6×6 k-mesh for the density and further k-points of its own for the field's response): 5.9 min on 16 vCPUs (AMD EPYC)."]}}